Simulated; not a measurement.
{"formula": "SrBiS2F", "space_group": "P4/nmm", "property": "point defect", "of": {"defect": "O on F's site"}, "method": {"name": "r²SCAN+rVV10 supercell at one k-point, searched from several starting structures in PBEsol, corrected for its size, and set against HSE06's band edges", "program": "VASP 6.6.1, with our DFT code for the band edges and the permittivity, and pydefect 0.10.1 for the correction", "known_error": "Twenty-four acceptors' levels were 0.26 eV from measured ones on average, and mostly too deep; formation energies were 0.5 eV off for Schottky and Frenkel pairs, nearly all in halides, and a like calculation of neutral oxygen vacancies was 0.8 eV off."}, "notes": ["The remaining notes are on the crystal's structure and ground state.", "The ground state's two gaps alone don't show whether spin–orbit coupling has inverted the bands.", "Without spin–orbit coupling, the gap in r²SCAN+rVV10 of a compound of Pb, Bi or Po can be far wider than the real one, as it is in PbTe and Bi₂Te₃.", "With spin–orbit coupling a gap in r²SCAN+rVV10 is usually too narrow, unless the bands are inverted, so it needn't be nearer the real one than the gap without."], "caution": "Some of these results are doubtful; see the notes after them.", "structure": {"origin_choice": 2, "cell": {"a": 4.03, "c": 13.905}, "sites": [["Sr", "2c", 0.25, 0.25, 0.1031], ["Bi", "2c", 0.25, 0.25, 0.6315], ["S", "2c", 0.25, 0.25, 0.3891], ["S", "2c", 0.25, 0.25, 0.81], ["F", "2a", 0.75, 0.25, 0]], "relaxed_in": "r²SCAN+rVV10", "starting_structure": "a measured one from the Crystallography Open Database"}, "values": {"stable_charges": null, "transition_levels": null, "formation_energy_with_fermi_level_at_valence_band_top_eV": null, "formation_energy_with_fermi_level_in_mid_gap_eV": null}, "ground_state": {"method": "r²SCAN+rVV10", "program": "our DFT code", "energy_above_hull_meV_per_atom": 0, "magnetic_order": "none"}, "notes_on_the_results": {"notes": ["By its imaginary polar vibration the perfect crystal would distort at 0 K, and these numbers are for the undistorted form.", "Charges from +3 to −1 were calculated, in a supercell of 80 atoms whose images lie 11.4 Å apart. There, at one mean-value k-point, away from Γ, VASP relaxed 18 defect structures with PBEsol, and then, with r²SCAN+rVV10, the best at each charge that the defect held. A relaxation stops, often at its first step in the second functional, once it is predicted to gain under 4 meV more in the first or 8 meV in the second, and that gain is counted. One that runs out of steps may have up to 50 meV left. The size correction (after Kumagai and Oba) uses a static permittivity taken as 15 to over 200 by axis. In our DFT code's perturbation theory with r²SCAN a polar vibration is imaginary, at 76i cm⁻¹, so the crystal has no static permittivity of its own, and that vibration is taken as real and very soft.", "The band edges are HSE06's, by our DFT code, 1.2 eV apart. Aligned by the mean electrostatic potential, HSE06's valence-band top lies 0.19 eV below r²SCAN+rVV10's, and its conduction-band bottom 0.04 eV above r²SCAN+rVV10's, whose gap is 1.00 eV with the supercell's settings. These values leave out spin–orbit coupling, which narrows the ground state's gap by 0.51 eV. Unless it is said below, a deep level stays put while those edges move, so its depth changes by that edge's shift.", "The defect's levels aren't settled, since at a charge of +3 the whole cell rearranged. Started from the same rearrangement, the perfect supercell gains nothing that matters in PBEsol, so the rearrangement is the defect's own, and reaches too far for this cell.", "The study goes on without counting those runs of the defect, so none of the numbers below is settled. As the Fermi level rises through the gap, the defect's charge goes from +2 to +1, then −1. (+2/+1) lies 0.34 eV above the valence-band top and 0.88 eV below the conduction-band bottom. (+1/−1) lies 0.85 eV above the valence-band top and 0.38 eV below the conduction-band bottom. It takes more than one electron at once (negative U), and there the charge 0 lies 0.37 eV higher by a hydrogen-like estimate. A missing state could only deepen the acceptor level.", "At a charge of −1, it has 4 Sr at 2.34 Å and 4 F at 2.94 Å, where F had 4 Sr at 2.47 Å and 4 F at 2.85 Å. At a charge of +1, it has 1 S at 1.61 Å, 2 Sr at 2.40 Å and 2 F at 2.99 Å, where F had 4 Sr at 2.47 Å and 4 F at 2.85 Å (of which 2 Sr are now 3.78 to 4.80 Å away and 2 F are now 3.99 Å away), and lies 2.3 Å off the site. At a charge of +2, with one unpaired electron and 78% of the atoms' spin on one S and one O, it has 1 S at 1.56 Å, 2 Sr at 2.48 to 2.56 Å and 1 F at 2.97 Å, where F had 4 Sr at 2.47 Å and 4 F at 2.85 Å (of which 2 Sr are now 3.96 to 5.08 Å away and 3 F are now 3.05 to 4.25 Å away), and lies 2.5 Å off the site.", "Formation energy, not settled: 1.39 eV with the Fermi level in mid-gap (0.43 eV at the valence-band top and 1.25 eV at the conduction-band bottom), under the conditions of growth that favour the defect most, with chemical potentials, counted from the elements at 0 K, of −2.48 eV for O and −4.34 eV for F, in equilibrium with solid Sr₄Bi₆S₁₃ (structure by analogy), solid SrS from the Materials Project, solid SrSO₄ from the Materials Project and solid Sr₂Bi₂O₂S₃ (structure by analogy).", "At a charge of +3 at least one starting structure didn't settle, or rearranged the whole cell, and is left out.", "These further numbers aren't settled. Another state at a charge of +3 isn't counted, since the whole cell rearranged. If it is counted, then by r²SCAN+rVV10's own states, at +3, +2, +1, 0 and −1, (+3/+1) lies 0.54 eV above the valence-band top.", "At a charge of +1 and +2 it has moved so far that it is really an interstitial beside a vacancy. Only the nearest neighbours are listed, so longer bonds may be left out."]}, "run_times": {"this_property": ["Our DFT code, r²SCAN single point, 2 runs (10 atoms): 7 s (36 k-points) and 11 s (243 k-points) on 4 vCPUs (AMD EPYC).", "Our DFT code, r²SCAN single point with band energies, 6 runs (10 atoms): from 6 s (36 k-points, bands at 8 k-points) to 10 s (147 k-points, bands at 4 k-points) on 4 vCPUs (AMD EPYC), summing to 48 s.", "Our DFT code, HSE06 single point with band energies (10 atoms, 98 k-points, bands at 1 k-point): 52 s on 16 vCPUs (AMD EPYC).", "Our DFT code, r²SCAN DFPT Γ-point phonons, permittivity and Born charges with their ground state (10 atoms, 128 k-points, 2,000-point k-mesh for the density and further k-points of its own for the field's response): 80 s on 16 vCPUs (AMD EPYC).", "pydefect, finite-size charge corrections, 20 runs: 3 to 6 s each on 4 vCPUs, summing to 79 s.", "Its runs, timed or not, include those on the perfect crystal, and any on an element, but not those behind its hull of competing phases."]}}